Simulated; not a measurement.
{"title": "Dissociative adsorption, on bare β-Si₃N₄(0001): Si₂Cl₆ dissociates at its bond to SiCl₃", "sort": "dissociative adsorption", "process": "Steps of this sort occur in chemical vapour and atomic layer deposition. These molecules and this surface are one of many combinations that were calculated for comparison, and need not be a working process.", "equation": "Si₂Cl₆ → SiCl₃* + SiCl₃*", "notation": "A star marks what is bound to the surface. SiCl₃ is trichlorosilyl.", "surface": "bare β-Si₃N₄(0001)", "molecules": ["Si₂Cl₆, hexachlorodisilane (HCDS)"], "series": [{"series": "on several surfaces: Si₂Cl₆ dissociates at its bond to SiCl₃", "what_changes": "the surface", "here": "bare β-Si₃N₄(0001)"}], "method": {"slab": "The slab was cut from the bulk crystal, with five atomic planes. Its lowest layers are held at the bulk's places, and their cut bonds are capped with H. Its top was annealed with the learned potential PET-MAD-S 1.6, and r²SCAN+rVV10 then chose among several forms. The cell has r²SCAN+rVV10's own lattice constants. This is the cleaved face, whose threefold Si and twofold N atoms have states in the gap. The crystal's own narrow channels run straight through the slab, to its held back. For this record DFT relaxed all but the 60 held atoms of the slab's 123 (Si₄₅N₆₀H₁₈), in a periodic cell of 13.16 by 13.16 Å at 120° (1.50 nm²) that is 25 Å high. Any DFT that went into making the slab beforehand, as for its lattice constants, was done in our DFT code, another plane-wave PAW code.", "dft": "Plane-wave PAW DFT in VASP 6.6.1, with a cutoff of 500 eV, the Γ point alone, Gaussian smearing of 0.01 eV and a dipole correction. Each gas is one molecule in a box, at the same cutoff. The PAW datasets are VASP's Cl_h, H_GW, N_GW_new and Si, whose projectors are applied in real space on slabs. Structures were converged on r²SCAN+rVV10's own forces, to 0.03 eV/Å unless a doubt says otherwise, by our optimiser, in which a learned potential only chooses the next point. Each energy is then a single point from a fresh start, with its total moment held at a whole number. Where a closed shell on a slab had orbitals that polarise easily, or a narrow gap, a start with opposed moments was tried too, and a triplet if that won, if the gap was narrow or, in r²SCAN+rVV10, if one atom had filled and empty levels close together. A molecule with a small gap was tried at other total moments. Other methods began from r²SCAN+rVV10's moments, and on a slab kept an open shell's total. The lowest state is given, and that search can miss a lower one. The values in HSE06-D3(BJ), rev-vdW-DF2 and RPBE are such single points on r²SCAN+rVV10's structures, and not those methods' own minima or saddles. RPBE has no dispersion term, so can put a state that dispersion binds, as it does a large adsorbed molecule, far too high. Short launches in RPBE start each run, seed its spins, and print the charges of r²SCAN+rVV10's orbitals, which they then hold still. Their energies and forces, of which VASP can warn, aren't used.", "search": "Paths were searched with the potential PET-MAD (PET-MAD-S 1.6, learned from r²SCAN without spin), with D3(BJ) added. From 6 choices of reacting atoms it relaxed 192 poses with the bonds half made, tried to climb from 7 of them to saddles, and drove the bonds from 20 other starts, and found 4 paths, repeats included. The choices were of these sorts: with the molecule's Si brought to an N atom bonded to two Si, and its Si to a Si atom bonded to three N, across the bond between those; with the molecule's Si brought to an N atom bonded to two Si, and its Si to a Si atom bonded to three N; with the molecule's Si brought to an N atom bonded to three Si, and its Si to a Si atom bonded to three N, across the bond between those; with the molecule's Si brought to an N atom bonded to three Si, and its Si to a Si atom bonded to three N. A second learned potential made 68 further searches for saddles and relaxed 200 poses of the adsorbed gas. 2 of the lowest paths were then tried in DFT. The record gives one that runs downhill from the gas if there is one, and otherwise the lowest, preferring those without side reactions. Each saddle has a negative curvature in DFT, and was followed down on both sides. A lower path, or another reaction altogether, may exist. Any barrier between the gas and the path's start wasn't searched for in DFT.", "zero_point_terms": "They are harmonic, from the vibrations of 13 atoms at and around the reacting bonds, with all the others held. Each is for r²SCAN+rVV10's own states, and needn't suit a method whose value is between others. DFT's are from central differences of 0.03 Å, which soften the turning of an X–H, so that a free H₂'s or HF's reads up to about 200i cm⁻¹. "}, "known_errors": ["This sort of step missed our check against measurements. Against 2 measured activation energies of water's and methanol's sticking on Si(001), with zero-point terms added, r²SCAN+rVV10 was off by 0.45 eV on average (123% of their mean size), and too low in each. On the same structures the error was 0.27 eV (74%) in HSE06-D3(BJ), 0.33 eV (92%) in rev-vdW-DF2, 0.15 eV (40%) in RPBE. An apparent activation energy of sticking is only a rough measure of the saddle's energy from the gas. No precursor was checked. These checks, and any counts of repeated searches, are from calculations in our DFT code, another code. On our DFT code's structures for 81 cases, VASP's barriers and energies differed from that code's by a mean 0.016 eV in r²SCAN+rVV10 (1.4% of their mean size), by 0.009 eV or less in HSE06-D3(BJ) and RPBE (under 1%), and by 0.031 eV in rev-vdW-DF2 (3%). In the 38 quickest of 64 cases that were repeated whole, r²SCAN+rVV10's values differed by a median 0.013 eV (1%). But three of those searches ended with another path or site, and had values up to fourfold, or 1.5 eV, apart.", "In 97 random steps of this kind, searched with one potential, a second search with twice the tries found a path more than 0.1 eV lower, or one with no barrier, in 16, where barriers averaged 0.9 eV. Three slower ones hadn't ended, and neither search can find a mechanism that wasn't among its routes.", "In our DFT code, a finer k-mesh moved barriers and reaction energies by under 0.01 eV on average (under 1%), and by 0.17 eV at most.", "Energies are electronic ones, extrapolated to no smearing, with no zero-point, thermal or entropy terms and no spin–orbit coupling. They hold for this slab and coverage, and the slab's size wasn't varied for this case."], "doubts": ["Some of these results are doubtful; see the notes after them."], "reacting_bonds": {"site_and_mechanism": "with the molecule's Si brought to an N atom bonded to two Si, and its Si to a Si atom bonded to three N, across the bond between those", "bonds_to_form": ["Si124–N101", "Si126–Si89"], "bonds_to_break": ["Si124–Si126"], "bonds_free_to_break_or_stay": ["N101–Si89"]}, "outcome": "One saddle was found on the path.", "values": [{"quantity": "barrier", "definition": "The energy of the saddle less that of the path's start.", "eV": {"r²SCAN+rVV10": 1.79, "HSE06-D3(BJ)": 1.96, "rev-vdW-DF2": 1.6, "RPBE": 1.53}, "agreement": "The slab's 3 methods with dispersion span 0.36 eV, or 20% of r²SCAN+rVV10's value.", "zero_point_term_to_add_eV": {"r²SCAN+rVV10": -0.03}}, {"quantity": "saddle's energy from the gas", "definition": "The energy of the saddle less that of the reactants apart. It's negative where the saddle lies below the gas's level.", "eV": {"r²SCAN+rVV10": -1.83, "HSE06-D3(BJ)": -2.1, "rev-vdW-DF2": -1.78, "RPBE": 0.36}, "agreement": "The slab's 3 methods with dispersion agree on the sign, and span 0.32 eV, or 17% of r²SCAN+rVV10's value. RPBE, without dispersion, has the opposite sign to r²SCAN+rVV10.", "zero_point_term_to_add_eV": {"r²SCAN+rVV10": 0.02}}, {"quantity": "reverse barrier, with further reactions", "definition": "The energy of the saddle less that of the path's end. It isn't that of the equation as written, since other bonds have changed too (in the path's end, Si86–Cl131, N105–Si126 and Si124–Cl128 formed, and Si124–Cl131 and Si126–Cl128 parted).", "eV": {"r²SCAN+rVV10": 3.43, "HSE06-D3(BJ)": 3.69, "rev-vdW-DF2": 3.16, "RPBE": 2.86}, "agreement": "The slab's 3 methods with dispersion span 0.53 eV, or 15% of r²SCAN+rVV10's value.", "zero_point_term_to_add_eV": {"r²SCAN+rVV10": -0.05}}, {"quantity": "adsorption energy", "definition": "The energy of the path's start less that of the reactants apart. It's negative where the gas binds. In that state N101–Si124 formed already, though none of the step's bonds has parted. Only places near the reacting sites were searched.", "eV": {"r²SCAN+rVV10": -3.63, "HSE06-D3(BJ)": -4.06, "rev-vdW-DF2": -3.39, "RPBE": -1.17}, "agreement": "The slab's 3 methods with dispersion agree on the sign, and span 0.67 eV, or 18% of r²SCAN+rVV10's value. RPBE, without dispersion, has the same sign as r²SCAN+rVV10.", "zero_point_term_to_add_eV": {"r²SCAN+rVV10": 0.06}}, {"quantity": "reaction energy, with further reactions", "definition": "The energy of the path's end less that of the reactants apart. It's negative where the step releases energy. The product is the minimum in which this path ends, and may not be the lowest. It isn't that of the equation as written, since other bonds have changed too (in the path's end, Si86–Cl131, N105–Si126 and Si124–Cl128 formed, and Si124–Cl131 and Si126–Cl128 parted).", "eV": {"r²SCAN+rVV10": -5.26, "HSE06-D3(BJ)": -5.79, "rev-vdW-DF2": -4.94, "RPBE": -2.5}, "agreement": "The slab's 3 methods with dispersion agree on the sign, and span 0.85 eV, or 16% of r²SCAN+rVV10's value. RPBE, without dispersion, has the same sign as r²SCAN+rVV10.", "zero_point_term_to_add_eV": {"r²SCAN+rVV10": 0.07}}, {"quantity": "reaction energy to the lowest product found", "definition": "The same equation's energy, to the lowest product of a separate search over sites and conformers, which a learned potential proposed and DFT relaxed. No path to that product was calculated. This case's series take this value. Its route or site, before it relaxed: with the molecule's Si brought to an N atom bonded to two Si, and its Si to a Si atom bonded to three N, across the bond between those. In it Si89 is bonded to N83, N95, N101 and Si126; N101 is bonded to Si124, Si65 and Si89; Si124 is bonded to N101, Cl129, Cl131 and Cl130; Si126 is bonded to Cl125, Cl128, Cl127 and Si89.", "eV": {"r²SCAN+rVV10": -3.54, "HSE06-D3(BJ)": -4.0, "rev-vdW-DF2": -3.35, "RPBE": -1.04}, "agreement": "The slab's 3 methods with dispersion agree on the sign, and span 0.65 eV, or 18% of r²SCAN+rVV10's value. RPBE, without dispersion, has the same sign as r²SCAN+rVV10."}], "rate_constants": {"about": "log₁₀ of rates in s⁻¹ over one saddle at one site, by harmonic transition-state theory. Each takes its method's energies, and r²SCAN+rVV10's quantum vibrations of the atoms that the zero-point terms cover, with those under 50 cm⁻¹ raised to that. The spread is that of the methods with dispersion. It isn't the whole error, since tunnelling, other paths, anharmonic motion and the other atoms' entropy are left out. None is given where a barrier is too low for the theory, or from a molecule that the method binds by under 3kT. They haven't been checked against measurements, and aren't rates of growth or etching.", "tables": [{"of": "From the path's start over the saddle. The molecule can desorb instead, so this doesn't rank gases by how readily they react.", "rates": [{"celsius": 100, "log10_per_second": {"r²SCAN+rVV10": -10.8, "HSE06-D3(BJ)": -13.1, "rev-vdW-DF2": -8.2, "RPBE": -7.3}, "spread_in_decades": 4.9}, {"celsius": 200, "log10_per_second": {"r²SCAN+rVV10": -5.7, "HSE06-D3(BJ)": -7.5, "rev-vdW-DF2": -3.7, "RPBE": -2.9}, "spread_in_decades": 3.8}, {"celsius": 300, "log10_per_second": {"r²SCAN+rVV10": -2.4, "HSE06-D3(BJ)": -3.9, "rev-vdW-DF2": -0.7, "RPBE": -0.1}, "spread_in_decades": 3.2}, {"celsius": 400, "log10_per_second": {"r²SCAN+rVV10": 0.0, "HSE06-D3(BJ)": -1.3, "rev-vdW-DF2": 1.4, "RPBE": 1.9}, "spread_in_decades": 2.7}]}]}, "notes": ["HSE06-D3(BJ)'s exact exchange is on VASP's coarser grid (PRECFOCK = Fast). "], "states": {"about": "All of these are r²SCAN+rVV10's, unless a key names another method. An atom's number is its place in the cell, and a bonded neighbour is any atom within about 1.3 times the sum of the covalent radii, which at a saddle can be a mere contact. Energies count from the surface before the step, with any arriving gas far away. An imaginary wavenumber is from DFT's curvature along a direction that the optimiser's model gave, so its size is roughly a lower limit. A slab's gap and edges are those of the whole thin slab at its k-points, surface states and underside included, so they aren't the material's own. Where a molecule has no bound empty level, its LUMO is a state of its box. The dipole is the whole cell's, and is positive where its positive end is on top. Bader's charges are left out where their basins were doubtful, and on a slab with covalent bonds between like atoms, where their signs can mislead. Hirshfeld's are on another scale, and are usually several times smaller. ", "in_order": [{"state": "the surface before the step", "is": "a minimum", "lengths_Å": {"N101–Si89": 1.6}, "bonded_neighbours_Å": {"Si89": "N101 1.60, N83 1.70, N95 1.74", "N101": "Si89 1.60, Si65 1.68"}, "hirshfeld_charges_e": {"Si89": 0.55, "N101": -0.42}, "gap_eV": {"r²SCAN+rVV10": 2.87, "HSE06-D3(BJ)": 3.77}, "band_edges_from_the_vacuum_eV": {"r²SCAN+rVV10": {"highest_filled": -6.21, "lowest_empty": -3.34}, "HSE06-D3(BJ)": {"highest_filled": -6.76, "lowest_empty": -2.99}}, "dipole_e_Å": -1.16}, {"state": "the arriving gas", "is": "a molecule of Si₂Cl₆", "lengths_Å": {"Si124–Si126": 2.33}, "bonded_neighbours_Å": {"Si124": "Cl131 2.03, Cl129 2.03, Cl130 2.03, Si126 2.33", "Si126": "Cl125 2.03, Cl128 2.03, Cl127 2.03, Si124 2.33"}, "hirshfeld_charges_e": {"Si124": 0.26, "Si126": 0.26}, "homo_lumo_gap_eV": {"r²SCAN+rVV10": 6.09, "HSE06-D3(BJ)": 6.83}}, {"state": "the path's start", "is": "a minimum", "energy_eV": -3.63, "lengths_Å": {"Si124–N101": 1.73, "Si126–Si89": 3.34, "Si124–Si126": 2.36, "N101–Si89": 1.72}, "bonded_neighbours_Å": {"Si89": "N83 1.69, N95 1.71, N101 1.72, Cl125 2.28", "N101": "Si89 1.72, Si124 1.73, Si65 1.79", "Si124": "N101 1.73, Cl130 2.03, Cl129 2.38, Cl131 2.42, Si126 2.36", "Si126": "Cl127 2.01, Cl128 2.02, Cl125 2.16, Si124 2.36"}, "hirshfeld_charges_e": {"Si89": 0.47, "N101": -0.34, "Si124": 0.32, "Si126": 0.28}, "gap_eV": {"r²SCAN+rVV10": 2.57, "HSE06-D3(BJ)": 3.46}, "dipole_e_Å": -0.44, "other_bonds_since_the_reactants": "Si86–Cl131, Si89–Cl125 and Si93–Cl129 formed"}, {"state": "the saddle", "is": "a saddle", "energy_eV": -1.83, "lengths_Å": {"Si124–N101": 1.7, "Si126–Si89": 2.76, "Si124–Si126": 2.71, "N101–Si89": 1.71}, "angles_deg": {"Si126–Si124–N101": 96, "Si89–N101–Si124": 107, "Si124–Si126–Si89": 60, "N101–Si89–Si126": 94}, "bonded_neighbours_Å": {"Si89": "N83 1.70, N101 1.71, N95 1.72, Si126 2.76", "N101": "Si124 1.70, Si89 1.71, Si65 1.74", "Si124": "N101 1.70, Cl130 2.02, Cl129 2.23, Cl131 2.45, Si126 2.71", "Si126": "Cl125 2.02, Cl127 2.03, Cl128 2.13, Si124 2.71, Si89 2.76"}, "hirshfeld_charges_e": {"Si89": 0.45, "N101": -0.35, "Si124": 0.36, "Si126": 0.25}, "gap_eV": {"r²SCAN+rVV10": 0.48, "HSE06-D3(BJ)": 1.08}, "dipole_e_Å": -0.78, "other_bonds_since_the_reactants": "Si86–Cl131 and Si93–Cl129 formed"}, {"state": "the path's end", "is": "a minimum", "energy_eV": -5.26, "lengths_Å": {"Si124–N101": 1.71, "Si126–Si89": 2.38, "Si124–Si126": 4.52, "N101–Si89": 1.78}, "bonded_neighbours_Å": {"Si89": "N83 1.73, N95 1.76, N101 1.78, Si126 2.38", "N101": "Si124 1.71, Si89 1.78, Si65 1.81", "Si124": "N101 1.71, Cl130 2.00, Cl128 2.02, Cl129 2.17", "Si126": "N105 1.80, Cl125 2.02, Cl127 2.07, Si89 2.38"}, "hirshfeld_charges_e": {"Si89": 0.36, "N101": -0.33, "Si124": 0.4, "Si126": 0.3}, "gap_eV": {"r²SCAN+rVV10": 2.28, "HSE06-D3(BJ)": 3.15}, "dipole_e_Å": -0.98, "other_bonds_since_the_reactants": "Si86–Cl131, Si93–Cl129, N105–Si126 and Si124–Cl128 formed, and Si124–Cl131 and Si126–Cl128 parted"}]}, "structures": {"about": "Positions in Å of the reacting groups and the atoms that hold them, with the vacuum along +z. The slab is periodic in its plane, so two bonded atoms may be printed a cell apart. The minima and saddles are r²SCAN+rVV10's.", "the path's start": "Si65 5.08 9.12 11.58; N83 4.41 12.36 11.59; Si86 1.32 9.84 12.94; Si89 3.83 11.51 12.92; Si93 7.87 9.14 12.98; N95 2.14 11.40 13.20; N101 4.50 9.94 13.07; N105 2.20 14.18 13.02; Si124 4.42 9.17 14.62; Cl125 4.57 12.56 14.81; Si126 4.24 10.93 16.18; Cl127 2.49 11.29 17.10; Cl128 5.72 11.10 17.54; Cl129 6.79 9.25 14.88; Cl130 4.49 7.28 15.34; Cl131 2.02 8.91 14.75", "the saddle": "Si65 5.07 9.11 11.54; N83 4.39 12.37 11.60; Si86 1.34 9.85 12.95; Si89 3.84 11.52 12.97; Si93 7.88 9.15 12.94; N95 2.14 11.41 13.11; N101 4.51 9.94 12.96; N105 2.21 14.21 13.04; Si124 4.54 9.41 14.58; Cl125 5.56 13.18 16.09; Si126 4.10 11.84 15.70; Cl127 2.30 12.64 16.17; Cl128 4.38 10.36 17.20; Cl129 6.73 9.74 14.87; Cl130 4.65 7.51 15.23; Cl131 2.12 9.13 14.84", "the path's end": "Si65 5.09 9.17 11.62; N83 4.40 12.37 11.55; Si86 1.32 9.78 13.02; Si89 3.91 11.67 13.06; Si93 7.93 9.14 12.94; N95 2.18 11.32 13.10; N101 4.65 10.05 13.15; N105 2.21 14.05 13.02; Si124 4.84 9.33 14.68; Cl125 4.36 15.14 15.12; Si126 3.33 13.58 14.35; Cl127 1.99 13.06 15.84; Cl128 4.40 10.62 16.17; Cl129 6.99 9.24 14.97; Cl130 4.47 7.43 15.19; Cl131 1.76 8.93 14.83"}, "notes_on_the_results": {"doubts": ["By the path's end, Si86–Cl131, N105–Si126 and Si124–Cl128 formed, and Si124–Cl131 and Si126–Cl128 parted too. The equation doesn't show that, and the energies include it."]}, "run_times": ["search for the step's paths with the learned potential PET-MAD and D3(BJ) (131 atoms): 8,694 s on 16 vCPUs (AMD EPYC).", "first guesses at the step's saddles with the learned potential PET-MAD and D3(BJ) (131 atoms): 753 s on 16 vCPUs (AMD EPYC).", "searches for saddles and their ends with a learned potential, and not DFT, 2 runs (131 atoms): 6 to 483 s each on one shared H100.", "relaxations with a learned potential, and not DFT, 2 runs (131 atoms): 26 to 48 s each on one shared H100.", "checks of the proposed structures with the learned potential PET-MAD and D3(BJ), 2 runs (131 atoms): 19 to 78 s each on 8 vCPUs (Intel Xeon).", "r²SCAN+rVV10 relaxation in VASP, with the learned potential PET-MAD choosing the steps, 6 runs (123 to 131 atoms): 302 to 2,460 s each on 32 vCPUs (AMD EPYC, Intel Xeon).", "r²SCAN+rVV10 single point in VASP, after a rough start in RPBE, 9 runs (123 to 131 atoms): 283 to 877 s each on 32 vCPUs (AMD EPYC, Intel Xeon).", "r²SCAN+rVV10 relaxation of a molecule in VASP, with the learned potential PET-MAD choosing the steps (8 atoms): 668 s on 8 vCPUs (AMD EPYC).", "r²SCAN+rVV10 single point of a molecule in VASP, after a rough start in RPBE (8 atoms): 175 s on 8 vCPUs (AMD EPYC).", "r²SCAN+rVV10 search for saddles and their ends in VASP, with the learned potential PET-MAD choosing the steps (131 atoms): 9,078 s on 32 vCPUs (AMD EPYC).", "search for the lowest product with the learned potential PET-MAD and D3(BJ) (131 atoms): 785 s on 16 vCPUs (AMD EPYC).", "rev-vdW-DF2 single point in VASP, after a rough start in RPBE, 5 runs (123 to 131 atoms): 155 to 1,427 s each on 16 vCPUs (AMD EPYC, Intel Xeon).", "RPBE single point in VASP, after a rough start in RPBE, 5 runs (123 to 131 atoms): 122 to 788 s each on 16 vCPUs (AMD EPYC, Intel Xeon).", "HSE06-D3(BJ) single point in VASP, after a rough start in RPBE, 5 runs (123 to 131 atoms): 435 to 757 s each on 32 vCPUs (AMD EPYC).", "rev-vdW-DF2 single point of a molecule in VASP, after a rough start in RPBE (8 atoms): 82 s on 8 vCPUs (AMD EPYC).", "RPBE single point of a molecule in VASP, after a rough start in RPBE (8 atoms): 45 s on 8 vCPUs (AMD EPYC).", "HSE06-D3(BJ) single point of a molecule in VASP, after a rough start in RPBE (8 atoms): 70 s on 8 vCPUs (AMD EPYC).", "r²SCAN+rVV10 force constants by finite differences in VASP, 4 runs (123 to 131 atoms): 3,670 to 6,932 s each on 32 vCPUs (AMD EPYC).", "r²SCAN+rVV10 force constants by finite differences in VASP (8 atoms): 2,089 s on 8 vCPUs (AMD EPYC)."]}